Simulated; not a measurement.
{"formula": "Zr5PdIn4", "space_group": "P4/mmm", "property": "Bader charges", "method": {"name": "r²SCAN, with Bader's analysis of the density", "program": "our DFT code", "known_error": "In our tests on over 100 crystals, our DFT code's and VASP's mean charges of an element differed by 0.01 e in the median, and by about 0.3 e at most, in perchlorates, where our DFT code's match a calculation with all the electrons."}, "notes": ["Sites are numbered by element in the order of the structure's list, and are given only where an element's atoms differ by 0.05 e or more.", "A Bader charge is not an oxidation state: in a salt it's usually smaller, and in an alloy it also counts how the atoms share the space.", "Our own script averages the atoms' charges, and gives any maximum of the density on a bond between two like atoms of a non-metal or metalloid to those atoms.", "Electrons between the atoms, as in an electride, count as an atom's unless the density has a maximum there."], "values": {"mean_charges_e": {"Zr": 0.98, "Pd": -1.4, "In": -0.88}, "charges_of_unlike_sites_e": {"Zr1": 0.87, "Zr2": 0.87, "Zr3": 1.15}, "mean_basin_volumes_Å3": {"Zr": 17.6, "Pd": 22.2, "In": 25.4}}, "structure": {"cell": {"a": 3.138, "c": 21.52}, "sites": [["Zr", "1a", 0, 0, 0], ["Zr", "2g", 0, 0, 0.2071], ["Zr", "2g", 0, 0, 0.4132], ["Pd", "1d", 0.5, 0.5, 0.5], ["In", "2h", 0.5, 0.5, 0.1035], ["In", "2h", 0.5, 0.5, 0.3102]], "relaxed_in": "r²SCAN", "starting_structure": "a calculated one from the Alexandria database"}, "ground_state": {"method": "r²SCAN", "program": "our DFT code", "energy_above_hull_meV_per_atom": 30, "magnetic_order": "none"}, "run_times": {"this_property": ["Our DFT code, r²SCAN single point with Bader charges (10 atoms, 484 k-points): 25 s on 4 vCPUs (AMD EPYC)."]}}